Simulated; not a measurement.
{"formula": "Cs3FeF6", "space_group": "Fm-3m", "property": "relaxed structure and formation energy", "method": {"name": "r²SCAN+U (U = 2.5 eV on Fe)", "program": "dft", "known_error": "On oxides and halides with a U in our tests, it missed measured formation enthalpies by 0.03 eV per atom and volumes by 1% on average. Its competing phases and elements may have used any of our builds. Put on one zero, their energies agreed within 0.13 meV per atom in nine of ten, but about one magnetic run in fifty ended in another state."}, "notes": ["A learned potential took the relaxation's first steps, and DFT finished it. No distortion of lower symmetry was looked for, except any that an order of spins or orbitals brings, so the crystal may be unstable against one.", "The hull is built from a list of measured and predicted phases of these elements, in the same method. Most of those were relaxed by a learned potential and then loosely by DFT, which in a few left the potential's cell as it was.", "The energies of the metals with a U, and of O₂, F₂ and Cl₂, each have a shift that is fitted to measured formation enthalpies.", "In our tests on fluorides of Cr and Co, the method favoured the metal's higher valence by about 0.2 eV per metal atom, which bears on the energy above the hull.", "A label such as Cs1 counts that element's sites, in the structure's order.", "The formation energy is relative to bcc Cs, Fe's fitted energy and F₂'s fitted energy.", "The relaxed crystal is itself among the listed phases, one from the Materials Project.", "Its gap is called direct or indirect in the zone of the magnetic cell, which is twice as large as the crystal's primitive cell and folds its bands.", "In our tests on five chlorides and bromides, the gap in r²SCAN with a U was up to 1.5 eV too narrow. We have tested no fluoride, whose gap may be several eV too narrow.", "r²SCAN+U can choose the wrong magnetic order, or give one to a crystal that really has none."], "structure": {"cell": {"a": 9.478}, "sites": [["Cs", "4a", 0, 0, 0], ["Cs", "8c", 0.25, 0.25, 0.25], ["Fe", "4b", 0.5, 0.5, 0.5], ["F", "24e", 0.2948, 0, 0]], "relaxed_in": "r²SCAN+U (U = 2.5 eV on Fe)", "before_relaxation": {"source": "a calculated one from the Open Quantum Materials Database", "space_group": "Fm-3m", "cell": {"a": 9.156}, "sites": [["Cs", "4a", 0, 0, 0], ["Cs", "8c", 0.25, 0.25, 0.25], ["Fe", "4b", 0.5, 0.5, 0.5], ["F", "24e", 0.2892, 0, 0]]}}, "values": {"formation_energy_eV_per_atom": -2.917, "energy_above_hull_meV_per_atom": 6, "band_gap_eV": 4.01, "gap_is_direct": true, "least_direct_gap_eV": 4.01, "density_g_per_cm3": 4.44, "volume_Å3_per_atom": 21.28, "magnetic_order": "antiferromagnetic", "kind_of_order_is_decided_in_this_method": true, "net_moment_μB_per_formula_unit": 0.0, "dimensions_of_bonding": 3, "is_polar": false, "nearest_neighbours_Å": {"Fe–F": 1.94, "Cs–F": 2.79}, "neighbours": {"Cs1": "6 F at 2.79 Å [CsF₆ octahedron]", "Cs2": "12 F at 3.38 Å [distorted CsF₁₂ cuboctahedron]", "Fe": "6 F at 1.94 Å [FeF₆ octahedron]", "F": "1 Fe at 1.94 Å and 5 Cs (1 at 2.79 and 4 at 3.38 Å)"}, "lowest_mixture_of_other_formulas": [{"formula": "Cs2FeF5", "space_group": "Pnma", "share_of_atoms": 0.8, "formation_energy_eV_per_atom": -2.917, "structure_is_from": "the Materials Project"}, {"formula": "CsF", "space_group": "Fm-3m", "share_of_atoms": 0.2, "formation_energy_eV_per_atom": -2.867, "structure_is_from": "the Materials Project"}], "energy_above_that_mixture_meV_per_atom": -10}, "notes_on_the_results": {"notes": ["The lowest orders that were compared lie within 1 meV per magnetic atom of each other, so in this method the crystal would order only below about 10 K, if at all, unless other pairs of spins couple more strongly.", "The crystal lies 6 meV per atom above another structure of this formula, one built by analogy with a form of Na₃FeF₆, in space group P2_1/c. That structure has a formation energy of −2.923 eV per atom and 21.2 Å³ per atom, and is listed with 20 atoms in its primitive cell. On its own mesh of k-points, that structure's gap is 3.9 eV in r²SCAN+U (a full calculation may find another magnetic order, and a gap that differs by about 1 eV).", "Occupations of the d shells' natural orbitals, out of 1 for each spin, with U = 2.5 eV on Fe: Fe, majority 0.99 × 5 and minority 0.21 × 2, 0.08 × 3."]}, "run_times": {"relaxation_and_ground_state": ["The learned potential PET-OMat, first guess at the structure, which DFT may not use (10 atoms): 19 s on 4 vCPUs (Intel Xeon).", "r²SCAN+U single point, 7 runs (spin-polarised): from 4 s (10 atoms, 3×3×3 k-mesh, light settings) to 13 s (10 atoms, 4×4×4 k-mesh) on 4 vCPUs, summing to 55 s.", "r²SCAN+U single point (20 atoms, 108 k-points, spin-polarised): 11 s on 16 vCPUs (Intel Xeon).", "r²SCAN+U relaxation (10 atoms, 4×4×4 k-mesh, spin-polarised, 5 steps): 19 s on 4 vCPUs (Intel Xeon).", "r²SCAN+U single point (10 atoms, 3×3×3 k-mesh, light settings): 2 s on 4 vCPUs (AMD EPYC).", "r²SCAN+U single point with band energies, 2 runs (20 atoms, 108 k-points, spin-polarised): 27 s (bands at 22 k-points) and 34 s (bands at 27 k-points) on 16 vCPUs (Intel Xeon).", "Together these used 26 vCPU-minutes."]}}